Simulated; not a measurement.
{"formula": "ZrCuAgIn", "space_group": "F-43m", "property": "orbital make-up of the electronic states", "method": {"name": "r²SCAN, with Löwdin's projections of the states", "program": "our DFT code", "known_error": "In our tests on 61 crystals, our DFT code and VASP agreed within 0.05 eV on a centre and 1 point on a share nine times in ten, but another choice of orbitals often changes a share by 10 to 60% of itself, and typically moves a centre by 0.1 eV, or by 0.3 for an early metal's d and 0.7 for a metal's p."}, "notes": ["Our DFT code projects the states on free atoms' orbitals, made orthogonal by Löwdin's method, and our own script averages over energy, so counts and shares are approximate.", "A shell's centre is the mean energy of the middle 80% of its filled states, over all its element's atoms, and its marks are the means around their 10% and 90% points. Its count includes its share of the bonds, so a formally empty shell has one too.", "Energies are from the Fermi level, and states are counted down to −12 eV, or −17 for Zr 4d, In 5s and In 5p. A shell may have gaps between its marks, so its centre is a mean and needn't be a level. Weight in a distant band can pull a mark far out, and the centre too.", "Densities of states are of both spins, and are converged to about 5%, except beside narrow peaks and in dips. Those at the Fermi level are averaged over about 0.1 eV, so beside a steep edge they take in its tail.", "The rest of the states lies in shells that aren't named, such as most elements' outer s, or in no orbital, as between the atoms. Most metals' empty p shells aren't projected on, so their neighbours' counts and shares take in part of that weight.", "These states are calculated without spin–orbit coupling, which would split In 5p."], "structure": {"cell": {"a": 6.587}, "sites": [["Zr", "4a", 0, 0, 0], ["Cu", "4c", 0.25, 0.25, 0.25], ["Ag", "4d", 0.75, 0.75, 0.75], ["In", "4b", 0.5, 0.5, 0.5]], "relaxed_in": "r²SCAN", "starting_structure": "a calculated one from the Open Quantum Materials Database"}, "values": {"filled_shells": {"Zr 4d": {"electrons_per_atom": 3.3, "centre_eV": -2.56, "lower_mark_eV": -6.3, "upper_mark_eV": -0.5}, "Cu 3d": {"electrons_per_atom": 9.7, "centre_eV": -3.54, "lower_mark_eV": -4.1, "upper_mark_eV": -2.8}, "Ag 4d": {"electrons_per_atom": 9.7, "centre_eV": -6.05, "lower_mark_eV": -6.7, "upper_mark_eV": -4.9}, "In 5s": {"electrons_per_atom": 1.2, "centre_eV": -6.9, "lower_mark_eV": -8.6, "upper_mark_eV": -2.9}, "In 5p": {"electrons_per_atom": 2.8, "centre_eV": -3.34, "lower_mark_eV": -6.5, "upper_mark_eV": -1.1}}, "states_at_the_fermi_level_per_eV_per_atom": 0.34, "mean_states_per_eV_per_atom_in_ranges_from_the_fermi_level": {"−1.5 to 0 eV": 0.37, "−0.3 to 0 eV": 0.3, "0 to 0.3 eV": 0.43, "0 to 1.5 eV": 0.76}, "shares_at_the_fermi_level_percent": {"Zr 4d": 62, "In 5p": 14, "Cu 3d": 5, "Ag 4d": 4, "In 5s": 1, "the rest": 13}, "states_at_the_fermi_level_per_eV_per_atom_of_its_element": {"Zr 4d": 0.85, "Cu 3d": 0.072, "Ag 4d": 0.057, "In 5s": 0.011, "In 5p": 0.2}}, "ground_state": {"method": "r²SCAN", "program": "our DFT code", "energy_above_hull_meV_per_atom": 75, "magnetic_order": "none"}, "notes_on_the_results": {"notes": ["Within 1.5 eV of the Fermi level the density of states, per eV and atom and averaged over about 0.1 eV, is highest (1.70) at +1.10 eV. It stays above half of that from +0.93 to +1.43 eV. Within 1.5 eV of the Fermi level it is lowest (0.21) at −0.50 eV."]}, "run_times": {"this_property": ["Our DFT code, r²SCAN single point with density of states (4 atoms, 9×9×9 k-mesh, 17×17×17 k-mesh for the density of states): 20 s on 4 vCPUs (Intel Xeon)."]}}